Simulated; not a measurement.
{"formula": "Cu14AuGe", "space_group": "Amm2", "property": "electric field gradients and quadrupole couplings", "method": {"name": "r²SCAN", "program": "dft", "known_error": "These runs use's own PAW data, which differ from the ground state's."}, "notes": ["The gradients are for atoms at rest. Vzz is the tensor's principal value of largest size. A coupling is the size of eQVzz/h, for the isotope's tabulated quadrupole moment Q (Stone, IAEA, INDC(NDS)-0833, 2021). A site's number counts its element's sites in the structure's order.", "Spin–orbit coupling is left out, which can move the gradients at and beside Au. In our tests it moved some heavy elements' by next to nothing, and Bi's in Bi₂Se₃ by over half."], "caution": "Some of these results are doubtful; see the notes after them.", "values": {"sites": {"Cu1": {"Vzz_1e21_V_per_m2": null}, "Cu2": {"Vzz_1e21_V_per_m2": null}, "Cu3": {"Vzz_1e21_V_per_m2": -0.93, "asymmetry": 0.34, "isotope": "63Cu", "quadrupole_coupling_size_MHz": 4.95, "highest_NQR_line_MHz": 2.52}, "Cu4": {"Vzz_1e21_V_per_m2": null}, "Cu5": {"Vzz_1e21_V_per_m2": null}, "Cu6": {"Vzz_1e21_V_per_m2": -3.04, "asymmetry": 0.67, "isotope": "63Cu", "quadrupole_coupling_size_MHz": 16.2, "highest_NQR_line_MHz": 8.68}, "Cu7": {"Vzz_1e21_V_per_m2": -1.31, "asymmetry": 0.9, "isotope": "63Cu", "quadrupole_coupling_size_MHz": 6.97, "highest_NQR_line_MHz": 3.93}, "Au": {"Vzz_1e21_V_per_m2": -11.5, "asymmetry": 0.84, "Vzz_axis": "along c", "isotope": "197Au", "quadrupole_coupling_size_MHz": 152, "highest_NQR_line_MHz": 84.3}, "Ge": {"Vzz_1e21_V_per_m2": -2.31, "asymmetry": 0.57, "isotope": "73Ge", "quadrupole_coupling_size_MHz": 10.9, "highest_NQR_line_MHz": 1.78}}}, "structure": {"cell": {"a": 8.414, "b": 5.195, "c": 8.883}, "sites": [["Cu", "2a", 0, 0, 0], ["Cu", "2a", 0, 0, 0.4994], ["Cu", "4c", 0.24, 0, 0.6659], ["Cu", "4c", 0.2467, 0, 0.1664], ["Cu", "4d", 0, 0.2477, 0.2488], ["Cu", "4e", 0.5, 0.2484, 0.5845], ["Cu", "8f", 0.2401, 0.247, 0.4195], ["Au", "2b", 0.5, 0, 0.8353], ["Ge", "2b", 0.5, 0, 0.3334]], "relaxed_in": "r²SCAN", "starting_structure": "a calculated one from the Alexandria database"}, "ground_state": {"method": "r²SCAN", "program": "dft", "energy_above_hull_meV_per_atom": 38, "magnetic_order": "none"}, "notes_on_the_results": {"notes": ["In 10²¹ V/m², Vzz comes out as −0.47 (asymmetry 0.99) at Cu1, −0.63 (asymmetry 0.52) at Cu2, −0.89 (asymmetry 0.95) at Cu4 and +0.24 (asymmetry 0.51) at Cu5. That isn't given as a value, since it changes much with the k-points.", "By Löwdin's projections in the DFT code, Au's d orbitals hold 9.67 electrons, and dxy + dx²−y² − (dxz + dyz)/2 − dz² is −0.03, with z along the axis of Vzz. These counts move charge from anions to cations, so they compare only between sites with like neighbours, and to about 0.03 electron. A positive imbalance makes Vzz more positive, but uneven p orbitals, which aren't counted, often outweigh it.", "The gradient at Au is less sure than the known error says. Those of linear gold(I) were 11 to 38% too small, and those of square-planar gold(III) up to 1.9 mm/s off, most of all where the measured one is near zero.", "At Cu3, Cu6, Cu7 and Ge, a coarser mesh of k-points may change the gradient by up to a quarter, or by 0.04 × 10²¹ V/m² where it is small.", "Where the asymmetry is near 1, Vzz's sign and axis say little."]}, "run_times": {"this_property": ["r²SCAN single point with electric field gradients (16 atoms, 960 k-points): 4.5 min on 4 vCPUs (Intel Xeon).", "r²SCAN single point with electric field gradients on a coarser k-mesh as a check (16 atoms, 500 k-points): 4.3 min on 4 vCPUs (Intel Xeon).", "r²SCAN single point (16 atoms, 1,080 k-points): 2.4 min on 16 vCPUs (Intel Xeon).", "Together these used 73 vCPU-minutes."]}}